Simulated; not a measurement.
{"formula": "Pu2Cl3F", "space_group": "C2/m", "property": "altermagnetism and spin splitting", "method": {"name": "r²SCAN+U (U = 1 eV on Pu)", "program": "dft", "known_error": "Its classing of a given order agreed with a second analysis for all 137 antiferromagnets in our tests, so it is as sure as the calculated order and structure."}, "notes": ["These values belong to the calculated collinear order, which may well not be the real one, and another order would have others.", "The values leave out spin–orbit coupling.", "The remaining notes are on the crystal's structure and ground state.", "The moments on plutonium are the spins alone, without the orbital moment, which opposes the spin and is usually as large or larger. The real moments on plutonium, and their order, may be quite different, and in many such metals they vanish. With five 5f electrons plutonium's real moment is about 1 μB at most, and with six it is zero, so a larger spin here doesn't mean a larger real moment.", "r²SCAN+U can choose the wrong magnetic order, or give one to a crystal that really has none."], "caution": "The crystal's structure or ground state is in some doubt; see the notes after the results.", "values": {"is_altermagnet": false, "largest_spin_moment_within_a_sphere_μB": 5.11}, "structure": {"cell": {"a": 15.077, "b": 4.186, "c": 10.618, "beta": 112.22}, "sites": [["Pu", "4i", 0.0944, 0, 0.4492], ["Pu", "4i", 0.3584, 0, 0.1803], ["Cl", "4i", 0.1558, 0, 0.0126], ["Cl", "4i", 0.2737, 0, 0.3847], ["Cl", "4i", 0.4402, 0, 0.7527], ["F", "4i", 0.0884, 0, 0.6861]], "relaxed_in": "r²SCAN+U (U = 1 eV on Pu)", "starting_structure": "a calculated one from the Alexandria database"}, "ground_state": {"method": "r²SCAN+U", "program": "dft", "energy_above_hull_meV_per_atom": 35, "magnetic_order": "antiferromagnetic", "kind_of_order_is_decided_in_this_method": false}, "notes_on_the_results": {"notes": ["In the calculated order, spins are parallel out to 3.40 Å, and opposed in all of the Pu1–Pu2 pairs at 4.19 Å and in none of the Pu1–Pu1 pairs at 4.19 Å. An element's sites are numbered as they come in the structure. The real crystal's pattern can be another.", "It isn't an altermagnet, since a translation takes one spin's atoms to the other's, which makes the two spins' bands the same at every k-point. None of the orders that were searched is one.", "The remaining notes are on the crystal's structure and ground state.", "The lowest calculated mixture of competing phases rests on the fitted energy of Pu, with which that metal's compounds can be off by 1 eV for each of its atoms. Alloys and other metal-rich compounds of Pu are left out in r²SCAN+U, and one of them might lower the mixture.", "The magnetic order is undecided, since the lowest states are too close to rank with confidence.", "The crystal comes out as a metal with its U, which suits insulators: a U favours moments, and an order of charges or orbitals that would open a gap can be missed."]}}